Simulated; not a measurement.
{"formula": "C28H38Cl2Cu2N2P2PtS2", "space_group": "P-1", "property": "spin–orbit splittings at the band edges", "method": {"name": "r²SCAN with spin–orbit coupling", "program": "dft", "known_error": "In our tests on 11 semiconductors with no atom heavier than tellurium, r²SCAN's split-off energies were typically 5% under the measured ones (in Carrier and Wei, arXiv:cond-mat/0403409), while its gaps are usually too narrow, and its spin splittings have had only one test against measurement (Sakano et al., arXiv:1205.3005)."}, "notes": ["The bands, and so the gap, were made self-consistent with spin–orbit coupling, with no atom moved.", "The crystal has an inversion, which with time reversal keeps every level twofold, so no band's spins are split.", "Coordinates of k are in the reciprocal axes of the conventional cell.", "The remaining notes are on the crystal's structure and ground state.", "r²SCAN binds monovalent Cu in halides too weakly against divalent Cu and the metal, by 0.3 to 0.5 eV for each Cu atom in our tests against measurement. So it makes the real CuCl, CuBr and CuI unstable, and halides with less Cu too stable.", "r²SCAN+rVV10 puts Cu's and Ag's filled d levels too high, so such a compound's gap is typically 0.6 to 1.1 eV too narrow, and can close."], "values": {"r²SCAN_gap_without_the_coupling_eV": 2.56, "r²SCAN_gap_with_the_coupling_eV": 2.53, "valence_top_at": "zone-boundary point k = (0.5, 0, 0)", "conduction_bottom_at": "near k = (0.04, −0.42, 0.12)", "valence_spin_splitting_meV": 0, "valence_spin_splitting_coefficient_α_eV_Å": 0, "conduction_spin_splitting_meV": 0, "conduction_spin_splitting_coefficient_α_eV_Å": 0}, "structure": {"cell": {"a": 9.071, "b": 9.464, "c": 9.82, "alpha": 102.41, "beta": 95.78, "gamma": 89.68}, "sites": [["N", "2i", 0.0304, 0.7204, 0.5352], ["H", "2i", 0.0287, 0.3588, 0.929], ["H", "2i", 0.0316, 0.6067, 0.8124], ["H", "2i", 0.0841, 0.6521, 0.2339], ["H", "2i", 0.1173, 0.1603, 0.6348], ["H", "2i", 0.1526, -0.0129, 0.6735], ["H", "2i", 0.1677, 0.0701, 0.3632], ["H", "2i", 0.1649, 0.6802, 0.0841], ["H", "2i", 0.1429, 0.486, 0.7016], ["H", "2i", 0.1771, 0.8959, 0.4065], ["H", "2i", 0.2179, 0.6561, 0.8014], ["H", "2i", 0.2296, 0.1438, 0.7916], ["H", "2i", 0.2228, 0.3694, 0.3982], ["H", "2i", 0.2842, 0.9355, 0.2765], ["H", "2i", 0.3403, 0.5923, 0.5383], ["H", "2i", 0.3327, 0.84, 0.6064], ["H", "2i", 0.4116, 0.4417, 0.036], ["H", "2i", 0.475, 0.329, 0.8249], ["H", "2i", 0.4877, 0.7568, 0.6836], ["H", "2i", 0.4935, 0.9442, 0.6824], ["Pt", "1a", 0, 0, 0], ["Cu", "2i", 0.3603, 0.0888, 0.0412], ["C", "2i", 0.0656, 0.6959, 0.1394], ["C", "2i", 0.0692, 0.6671, 0.6277], ["C", "2i", 0.1188, 0.5996, 0.7424], ["C", "2i", 0.1335, 0.1006, 0.7185], ["C", "2i", 0.1556, 0.1489, 0.0833], ["C", "2i", 0.1792, 0.9545, 0.3223], ["C", "2i", 0.2438, 0.2547, 0.1281], ["C", "2i", 0.2874, 0.436, 0.3486], ["C", "2i", 0.307, 0.3899, 0.2062], ["C", "2i", 0.3542, 0.5625, 0.4278], ["C", "2i", 0.3956, 0.4761, 0.1459], ["C", "2i", 0.4416, 0.648, 0.367], ["C", "2i", 0.4532, 0.8381, 0.6241], ["C", "2i", 0.4607, 0.6034, 0.2243], ["P", "2i", 0.0299, 0.888, 0.188], ["S", "2i", 0.4674, 0.1924, 0.54], ["Cl", "2i", 0.3998, 0.8472, 0.9771]], "relaxed_in": "r²SCAN+rVV10", "starting_structure": "a measured one from the Crystallography Open Database"}, "ground_state": {"method": "r²SCAN+rVV10", "program": "dft", "energy_above_hull_meV_per_atom": 208, "magnetic_order": "none"}, "notes_on_the_results": {"notes": ["Without the coupling, neither edge is a threefold level that lies clear of the other bands, so no split-off energy is given.", "The remaining notes are on the crystal's structure and ground state.", "Its volume ends 5% smaller than in the measured structure from which it began. The calculation leaves out thermal and zero-point expansion."]}, "run_times": {"this_property": ["r²SCAN single point, 2 runs (77 atoms): 14 s (18 k-points) and 32 s (48 k-points) on 16 vCPUs (AMD EPYC).", "r²SCAN single point with band energies, 4 runs (77 atoms, 18 k-points): from 21 s (bands at 15 k-points) to 49 s (bands at 81 k-points) on 16 vCPUs, summing to 2.5 min.", "r²SCAN+SOC single point with band energies (77 atoms, 18 k-points, with a search for the band edges over many further k-points): 51 s on 16 vCPUs (AMD EPYC).", "Together these used 67 vCPU-minutes."]}}